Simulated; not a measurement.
{"film": "amorphous InGaZnO₄", "defect": "one H in an oxygen vacancy", "method": "Plane-wave PAW DFT in VASP 6.6.1, with the potentials In_d, Ga_d_GW, Zn, O and H, at 450 eV, in a periodic amorphous cell of about 72 metal atoms, made self-consistent at the one k-point (¼, ¼, ¼). Each run begins with a rough one in PBEsol, which in a charged cell gives a BRMIX warning, as it starts from neutral atoms. Every run is a single point at a structure that r²SCAN relaxed in our DFT code, in a cell that a learned potential had quenched. A defect's structure is a minimum from a search about one site. It needn't be the lowest there, nor its charge the stable one. The cell has one defect for about 100 O, and a uniform background cancels any charge. Its O are matched to the perfect film's by the least movement, which also names any vacant site, and a distance from the defect is from the nearest of that site and its H. r²SCAN and LAK are meta-GGAs, and HSE06 is a screened hybrid. A quadrupole coupling, as NMR sees it, is C_Q = eQV_zz/h, where V_zz is the largest principal value in size of the electric field gradient at the nucleus, with the atoms at rest and no spin. η is that tensor's asymmetry, from 0 to 1, and near 1 the sign of C_Q means little. Q is 2.85783 for ²H, −25.58 for ¹⁷O, 772 for ¹¹⁵In, 107 for ⁷¹Ga and 122 for ⁶⁷Zn, in mb (Pyykkö, Mol. Phys. 116, 1328, 2018), the last good to 8%. The cores are frozen, so their polarisation is left out. The atoms described are any H, any hydroxyl's O, the nearest metal to any H on metal and, where electrons are trapped, the nearby metal or pair of metals whose spheres gain most s electrons in r²SCAN. Beside an H, those must also match the metals that hold the electrons in our DFT code. If that leaves no O or no metal, the most changed one is added, which is that within 4 Å whose 1s level the defect moves most, up or down. In, Ga and Zn count as bonded to O within 2.65, 2.35 and 2.5 Å, and to H within 2.45, 2.2 and 2.25, and H to O within 1.3.", "film's_making": "The film is modelled by 8 cubic, periodic and stoichiometric cells of 168 atoms, with no surface and no hydrogen of their own. A learned potential cooled each from a melt, at 10 K/ps from 1,900 to 700 K, at no pressure. r²SCAN relaxed the cells to zero pressure, though a cube keeps a shear stress of about 1 GPa, and aged them: it put a vacancy (neutral, and +2) or a proton at each O, or a hydride beside each metal atom, relaxed, undid that and relaxed again, and kept any form that was over 0.04 eV lower with no O–O or metal–metal bond. A wider search can still find lower ones. A sputtered or ALD film isn't made so, and its structure may differ.", "known_errors": "Against PySCF's r²SCAN with all electrons in 11 small molecules, the gradients at In, Ga and Zn were on average 10 to 12% too small with the usual potentials, and 2 to 4% with semicore ones, which free the next s and p shells. With either they were about 4% too small at O, and 3% too large at H. In four cells of amorphous InGaZnO₄, semicore potentials raised In's by 10%, Ga's by 9% and Zn's by 4%. No value here is corrected for that. In five defects' cells with the usual potentials, a cutoff of 600 eV or four k-points moved an element's in r²SCAN by under 1% on average. No larger cell was tried, and no second code has repeated a film.", "lab_check": "Against seven measured couplings of Zn, Ga and O in crystalline oxides and hydroxides, r²SCAN's median miss was 20%, which misses our bar of 15%, LAK's 20% and HSE06's 18%. r²SCAN's were 20 to 26% too small at three Ga, 43% at the one Zn, and up to 17% too large at three O. With semicore potentials, which we tried afterwards, its median miss was 18%. We found none at In or H, or in a film.", "series": "Quadrupole couplings: single H atoms in oxygen vacancies in amorphous InGaZnO₄", "cell": {"name": "cell 3, site 145", "atoms_with_no_defect": "In24 Ga24 Zn24 O96", "side_Å": 12.92, "film's_density_g/cm³": 5.84}, "charge": "−1", "hydrogen_is": "H on metal", "metals_about_the_vacant_site_in_the_perfect_film": "Ga2Zn", "atoms_within_4_Å_of_the_defect_or_described_below,_by_their_numbers_in_this_cell,_xyz_in_Å": "the vacant site: 0.14 0.42 0.25; H 167: 0.00 0.00 0.00; Ga 44: -0.61 -1.33 0.53; Zn 68: -0.82 2.73 0.30; O 134: -1.57 1.73 1.92; O 83: 0.94 0.32 2.89; O 78: -2.61 -1.02 -0.18; O 158: 0.95 -2.28 1.40; Ga 35: -0.91 0.34 2.95; O 108: -1.55 -1.25 2.22; O 104: -0.64 -2.87 -0.59; Ga 32: 1.91 1.82 2.39; O 132: -1.29 -1.06 -2.64; Zn 64: 0.51 -2.20 -2.26; O 122: 0.85 3.50 -0.43; O 163: -2.13 2.28 -1.14; O 106: 2.25 -2.04 -1.27; In 11: -2.83 0.39 -1.75; O 144: 3.32 1.09 1.24; O 90: 2.85 0.66 -1.93; Ga 29: 2.34 -2.89 0.33; In 5: -2.50 -2.57 -1.72; In 12: 0.55 4.38 2.74", "about_this_form": ["A wider search in r²SCAN has since found a lower form at this site and charge.", "The perfect film here is a lower form of the cell, to which the search for this defect led.", "Its H is bonded as at charge +1, and metals nearby trap the two further electrons. Except in Ga-rich films with no In, such forms nearly always lie over their site's form at +1 in HSE06, even with the Fermi level at the conduction edge.", "The film doesn't go back once this defect is undone, so its changes include a lasting rearrangement."], "nuclei": [{"nucleus": "²H of atom 167", "is": "an H on metal", "neighbours_(and_how_many_O_each_metal_has)": "Ga at 1.56 Å (4 O); nearest O at 2.81 and 2.84 Å", "C_Q_MHz": {"r²SCAN": 0.075, "LAK": 0.078, "HSE06": 0.075}, "η": {"r²SCAN": 0.01, "LAK": 0.01, "HSE06": 0.01}}, {"nucleus": "¹⁷O of atom 122", "is": "the most changed O within 4 Å", "neighbours_(and_how_many_O_each_metal_has)": "Zn at 1.94 Å (4 O), Zn at 1.98 Å (4 O), Zn at 2.02 Å (5 O), Zn at 2.06 Å (4 O)", "from_the_defect_Å": 3.24, "in_the_perfect_film": "Ga at 1.88 Å (4 O), Zn at 1.98 Å (4 O), In at 2.19 Å (5 O), Zn at 2.24 Å (5 O)", "moved_from_there_Å": 1.92, "in_the_perfect_film_in_r²SCAN": {"C_Q_MHz": -2.72, "η": 0.97}, "C_Q_MHz": {"r²SCAN": 2.04, "LAK": 1.95, "HSE06": -2.02}, "η": {"r²SCAN": 0.91, "LAK": 0.89, "HSE06": 1.0}}, {"nucleus": "⁷¹Ga of atom 44", "is": "the nearest metal to an H on metal", "neighbours": "O at 1.90, 1.94, 2.02 and 2.15 Å; H at 1.56 Å; nearest metal Ga at 2.95 Å", "from_the_defect_Å": 1.56, "in_the_perfect_film": "O at 1.87, 1.92, 1.94, 2.01 and 2.04 Å; nearest metal Ga at 2.97 Å", "moved_from_there_Å": 0.12, "in_the_perfect_film_in_r²SCAN": {"C_Q_MHz": -11.0, "η": 0.59}, "C_Q_MHz": {"r²SCAN": -25.1, "LAK": -25.1, "HSE06": -25.8}, "η": {"r²SCAN": 0.71, "LAK": 0.72, "HSE06": 0.73}}, {"nucleus": "⁷¹Ga of atom 32", "is": "a metal with a share of the trapped electrons", "neighbours": "O at 1.86, 1.95 and 1.96 Å; nearest metal Zn at 2.80 Å", "from_the_defect_Å": 3.11, "in_the_perfect_film": "O at 1.85, 1.85, 1.85 and 1.88 Å; nearest metal Zn at 2.87 Å", "moved_from_there_Å": 1.4, "s_electrons_gained_in_r²SCAN": 0.1, "in_the_perfect_film_in_r²SCAN": {"C_Q_MHz": -14.2, "η": 0.55}, "C_Q_MHz": {"r²SCAN": -13.9, "LAK": -15.6, "HSE06": -14.6}, "η": {"r²SCAN": 0.97, "LAK": 0.89, "HSE06": 0.98}}, {"nucleus": "¹¹⁵In of atom 12", "is": "a metal with a share of the trapped electrons", "neighbours": "O at 2.15, 2.16, 2.19 and 2.20 Å; nearest metal Ga at 2.92 Å", "from_the_defect_Å": 4.7, "in_the_perfect_film": "O at 2.13, 2.14, 2.18, 2.18 and 2.19 Å; nearest metal Zn at 3.01 Å", "moved_from_there_Å": 0.12, "s_electrons_gained_in_r²SCAN": 0.07, "in_the_perfect_film_in_r²SCAN": {"C_Q_MHz": 306, "η": 0.62}, "C_Q_MHz": {"r²SCAN": 176, "LAK": 176, "HSE06": 189}, "η": {"r²SCAN": 0.33, "LAK": 0.23, "HSE06": 0.29}}], "other_atoms_within_4_Å": {"columns": "the atom (and its neighbours), its distance from the defect in Å, C_Q in MHz in the perfect film in r²SCAN, the same here in r²SCAN, LAK and HSE06, and η here in r²SCAN", "rows": ["Zn 68 (4 O, was 5 O) 2.50 12.3 21.9 22.4 22.2 0.43", "O 134 (Ga2Zn) 2.72 4.79 6.04 5.68 6.23 0.49", "O 83 (Ga2Zn) 2.76 5.66 5.49 5.14 5.62 0.07", "O 78 (In3Ga) 2.81 -2.36 -2.68 -2.49 -2.82 0.59", "O 158 (Ga3) 2.84 4.93 4.62 4.40 4.80 0.77", "Ga 35 (4 O) 2.90 10.9 14.2 14.1 14.6 0.60", "O 108 (InGa2) 2.99 3.48 3.79 3.60 3.91 0.14", "O 104 (InGaZn2) 3.00 2.29 2.27 2.20 2.25 0.48", "O 132 (In2Zn2) 3.12 2.01 2.16 -1.97 2.36 0.99", "Zn 64 (5 O) 3.19 10.0 -9.7 -9.9 -10.0 0.84", "O 163 (InGaZn) 3.24 5.72 6.13 5.77 6.33 0.23", "O 106 (Ga2Zn) 3.29 6.04 6.30 5.91 6.46 0.40", "In 11 (6 O) 3.35 151 210 209 222 0.89", "O 144 (In2GaZn) 3.40 -2.74 -3.03 -2.88 -3.05 0.97", "O 90 (InGa2) 3.49 4.69 5.13 4.72 5.33 0.29", "Ga 29 (4 O) 3.73 13.0 11.5 11.6 12.1 0.12", "In 5 (6 O) 3.97 201 193 191 203 0.89"]}, "run_times": ["r²SCAN ground state, with core levels and field gradients, in VASP, 2 runs (168 atoms): 492 to 923 s each on 16 vCPUs (AMD EPYC, Intel Xeon).", "LAK ground state, with core levels and field gradients, in VASP (168 atoms): 801 s on 16 vCPUs (Intel Xeon).", "HSE06 ground state, with core levels and field gradients, in VASP (168 atoms): 2,251 s on 16 vCPUs (Intel Xeon)."]}